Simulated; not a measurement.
{"formula": "CsMgH3", "space_group": "Pmmn", "property": "band gap under pressure", "method": {"name": "r²SCAN, from cells of slightly less and more volume with the shape and atoms relaxed, at 0 K", "program": "dft", "known_error": "In our tests of r²SCAN on nine mostly stiff crystals without moments, the gap's dE/d ln V was on average 1.0 eV from the measured one and its dE/dP 7 meV per GPa, though a soft crystal's error per GPa can be many times that."}, "notes": ["The remaining notes are on the crystal's structure and ground state.", "The gap in r²SCAN is typically 20 to 30% too narrow, by our tests."], "values": {"gap_slope_with_pressure_meV_per_GPa": 97.6, "gap_slope_with_log_volume_eV": -2.04, "least_direct_gap_slope_with_log_volume_eV": -2.38, "hydrostatic_bulk_modulus_GPa": 20.9}, "structure": {"origin_choice": 2, "cell": {"a": 6.112, "b": 9.944, "c": 8.55}, "sites": [["Cs", "2a", 0.25, 0.25, 0.1802], ["Cs", "4e", 0.25, 0.0261, 0.662], ["Mg", "2b", 0.25, 0.75, 0.3629], ["Mg", "4e", 0.25, 0.6103, 0.0723], ["H", "2b", 0.25, 0.75, 0.9053], ["H", "4c", 0, 0, 0], ["H", "4e", 0.25, 0.5522, 0.2915], ["H", "4f", 0.5161, 0.25, 0.4971], ["H", "4f", 0.5497, 0.25, 0.8342]], "relaxed_in": "r²SCAN", "starting_structure": "a measured one, of the deuterated compound, from the Crystallography Open Database"}, "ground_state": {"method": "r²SCAN", "program": "dft", "energy_above_hull_meV_per_atom": 0, "band_gap_eV": 3.51, "magnetic_order": "none"}, "notes_on_the_results": {"notes": ["With 2% less and more volume (steps of 0.02 in ln V), and the shape and atoms relaxed, the pressure changes by +0.44 and −0.40 GPa, which is a bulk modulus of 20.9 GPa. Each 1% of volume changes a by 0.31%, b by 0.28% and c by 0.40%.", "The r²SCAN gap changes by +41 meV when squeezed and by −40 meV when stretched, so dE/d ln V is −2.04 eV and dE/dP is 97.6 meV per GPa.", "The least direct gap changes by +48 meV when squeezed and by −47 meV when stretched, so its dE/d ln V is −2.38 eV and its dE/dP is 113.9 meV per GPa."]}, "run_times": {"this_property": ["r²SCAN relaxation in a fixed cell, 6 runs (30 atoms, 72 k-points): from 14 s (1 step) to 30 s (4 steps) on 16 vCPUs (AMD EPYC), summing to 2.1 min.", "r²SCAN single point with band energies, 3 runs (30 atoms, 24 k-points, bands at 53 k-points): 13 to 20 s each on 16 vCPUs (AMD EPYC), summing to 47 s.", "Together these used 47 vCPU-minutes."]}}